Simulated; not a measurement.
{"formula": "Na2BaCoV2O8", "space_group": "P-3", "property": "refractive index and optical absorption", "method": {"name": "r²SCAN+U by independent particles, moved to HSE06's gap, without excitons, local fields, phonons or spin–orbit coupling", "program": "dft", "known_error": "We have no test on magnets, and in our tests on 54 other crystals with direct gaps over 1.2 eV, it missed the refractive index measured below the gap by 3% on average."}, "notes": ["In a magnet one shift for all transitions is crude, and those within an ion's own shell, which colour many such crystals, are missing.", "The onsets share the error of HSE06's gap. In our tests on 44 magnetic insulators of 3d metals, HSE06 missed the measured gap, mostly an edge of absorption, by 0.7 eV on average, and was usually too wide.", "The remaining notes are on the crystal's structure and ground state.", "In our tests on oxides, the gap in r²SCAN with a U missed measured ones by 0.5 eV on average, and was about as often too wide as too narrow.", "r²SCAN+U can choose the wrong magnetic order, or give one to a crystal that really has none.", "With a U, an order of the d orbitals can distort a crystal far more than it really does."], "caution": "Some of these results are doubtful; see the notes after them.", "structure": {"cell": {"a": 5.519, "c": 7.058}, "sites": [["Na", "2d", "1/3", "2/3", 0.3329], ["Ba", "1a", 0, 0, 0], ["Co", "1b", 0, 0, 0.5], ["V", "2d", "1/3", "2/3", 0.7634], ["O", "2d", "1/3", "2/3", 0.002], ["O", "6g", 0.1017, 0.3381, 0.6792]], "relaxed_in": "r²SCAN+U (U = 2.3 eV on Co and 1 eV on V)", "starting_structure": "a measured one from the Crystallography Open Database"}, "values": {"refractive_index_at_long_wavelengths": 1.98, "electronic_permittivity": 3.94, "refractive_index_at_589_nm": 2.04, "refractive_index_at_589_nm_by_polarisation": {"across c": 2.03, "along c": 2.06}, "birefringence_at_long_wavelengths": 0.034, "birefringence_at_589_nm": 0.033, "abbe_number": 23, "onset_of_direct_absorption_at_1_per_μm_eV": 4.01, "onset_above_band_gap_eV": 0.34, "onset_of_direct_absorption_at_10_per_μm_eV": 4.35, "direct_absorption_at_589_nm_per_μm": 0, "efficiency_of_an_ideal_solar_cell_0.5_μm_thick_by_direct_absorption_percent": 0.0}, "ground_state": {"method": "r²SCAN+U", "program": "dft", "energy_above_hull_meV_per_atom": 0, "magnetic_order": "ferromagnetic", "kind_of_order_is_decided_in_this_method": false}, "notes_on_the_results": {"notes": ["Every transition is moved up by 0.85 eV, which makes the least direct gap 3.93 eV, as in HSE06. The band gap in HSE06 is 3.68 eV, and without phonons nothing is absorbed between the two.", "The transition across r²SCAN+U's least direct gap, at Γ, is forbidden or nearly so: its Kane energy 2|p|²/m is under 0.01 eV. The first transition at that point whose mean Kane energy is 1 eV or more lies 1.11 eV higher.", "Some polarisation reaches 1 per μm at 3.97 eV, and at 4.08 eV all of them do, a spread of 0.10 eV. By axis, it is first reached at 4.01 eV across c and 4.04 eV along c.", "Up to 11 eV, the mean ε₂, smoothed, has 5 peaks, of which the lowest in energy and the most prominent are 2.3 at 5.0 eV, 5.0 at 5.6 eV, 5.1 at 7.1 eV and 4.9 at 9.1 eV.", "The order of its spins splits polarisations that the given structure makes alike, so the spread of the onsets is unsure, and the birefringence may owe something to that order.", "The remaining notes are on the crystal's structure and ground state.", "The crystal's relaxation began in space group P-3m1 with 14 atoms in the primitive cell, and didn't keep that symmetry.", "The magnetic order is undecided, since the lowest states are too close to rank with confidence.", "The gap depends on the order: in r²SCAN+U and on the same k-points, another state, with opposed spins and no net moment, has a gap that is 0.06 eV wider."]}, "run_times": {"this_property": ["HSE06 single point with band energies (14 atoms, 48 k-points, bands at 5 k-points, spin-polarised): 72 s on 16 vCPUs (AMD EPYC).", "r²SCAN+U single point with independent-particle optics, 2 runs (14 atoms, 280 k-points, spin-polarised): 1.8 min (1 k-point for the optics, 43 empty bands) and 31 min (61 empty bands) on 16 vCPUs (AMD EPYC).", "Together these used 9.0 vCPU-hours."]}}